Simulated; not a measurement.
{"formula": "YCu2", "space_group": "Imma", "property": "an error bar on a formation energy", "method": {"name": "BEEF-vdW's ensemble, starting from the crystal as relaxed in r²SCAN", "program": "VASP 6.6.1", "settings": {"compare": "elements"}, "run_in": "BEEF-vdW", "as_run": ["Energies in BEEF-vdW, by VASP. Each spread is one standard deviation over its ensemble of functionals, with the structures and densities held.", "The crystal was relaxed again in BEEF-vdW, without spin, as its ground state had no moments, and its volume grew by 4.6%."], "by_quantity": ["formation energy: BEEF-vdW, with its ensemble's spread"], "in_general": "The crystal, its elements and competing phases are relaxed in BEEF-vdW, a trained functional with an ensemble of variants (Wellendorff et al., 2012). Of our 124 nonmagnetic compounds, 65% had a measured enthalpy within one spread. BEEF-vdW's formation enthalpies were 0.18 eV per atom too shallow for insulators, 0.12 for carbides, nitrides and borides, and about right for intermetallics. The spread misses errors that all variants share, as in NiO. VASP gives the energies, their parts, forces and stresses, and ASE makes the ensemble's members from the parts. Our own scripts step the structures to their minima, take differences between phases, and work out the members' spread and shares."}, "notes": ["Energies in BEEF-vdW, by VASP. Each spread is one standard deviation over its ensemble of functionals, with the structures and densities held.", "It wasn't set against any competing phase."], "values": {"formation_energy_in_BEEF-vdW_in_eV_per_atom": -0.288, "spread_of_the_formation_energy_over_BEEF-vdW's_ensemble_in_eV_per_atom": 0.081}, "structure": {"cell": {"a": 4.259, "b": 6.858, "c": 7.253}, "sites": [["Y", "4e", 0, 0.25, 0.0427], ["Cu", "8h", 0, 0.052, 0.6651]], "relaxed_in": "r²SCAN", "starting_structure": "a measured one from the Crystallography Open Database"}, "notes_on_the_results": {"notes": ["The crystal was relaxed again in BEEF-vdW, without spin, as its ground state had no moments, and its volume grew by 4.6%.", "Formation energy: −0.288 eV per atom, with a spread of 0.081, from hcp Y (space group P6_3/mmc) and fcc Cu (space group Fm-3m)."], "on_the_method": {"uncertainty_of_the_calculation": {"formation energy": "0.08 eV per atom"}}}, "run_times": {"this_calculation": ["VASP, BEEF-vdW single point, 2 runs (6 atoms): 22 s (45 k-points, light settings) and 2.1 min (500 k-points) on 16 vCPUs (AMD EPYC).", "The learned potential PET-OMat, finite-difference Hessian to precondition DFT's relaxation, 2 runs (6 atoms): 7 to 8 s each on 4 vCPUs (Intel Xeon).", "VASP, BEEF-vdW relaxation, 2 runs (6 atoms): 8.8 min (180 k-points, 10 steps) and 10 min (500 k-points, 5 steps) on 16 vCPUs.", "VASP, BEEF-vdW single point with its error ensemble, 3 runs: from 12 s (1 atom, 20×20×20 k-mesh) to 1.7 min (6 atoms, 500 k-points) on 16 vCPUs, summing to 2.5 min.", "Together these used 6.4 vCPU-hours."]}}